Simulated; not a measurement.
{"formula": "Cu2HgSnS4", "space_group": "I-42m", "property": "point defect", "of": {"defect": "Hg on Cu's site"}, "method": {"name": "r²SCAN supercell at one k-point, searched from several starting structures in PBEsol, corrected for its size, and set against HSE06's band edges", "program": "VASP 6.6.1, with our DFT code for the band edges and the permittivity, and pydefect 0.10.1 for the correction", "known_error": "This sort of defect wasn't checked systematically, but donors' levels deeper than 0.1 eV were 0.4 eV from measured ones on average, and anion vacancies' 0.6 eV; formation energies were 0.5 eV off for Schottky and Frenkel pairs, nearly all in halides, and a like calculation of neutral oxygen vacancies was 0.8 eV off; those tests had no host whose gap r²SCAN closes."}, "notes": ["Charges from +1 to −1 were calculated, in a supercell of 48 atoms whose images lie 10.4 Å apart. There, at one mean-value k-point, away from Γ, VASP relaxed eight defect structures with PBEsol, and then, with r²SCAN, the best at each charge that the defect held. A relaxation stops, often at its first step in the second functional, once it is predicted to gain under 4 meV more in the first or 8 meV in the second, and that gain is counted. One that runs out of steps may have up to 50 meV left. The size correction (after Kumagai and Oba) uses a static permittivity of 18.3 to 18.4 by axis, from our DFT code's perturbation theory with r²SCAN. That functional gives this crystal next to no gap, so the permittivity is a rough one, from a coarse k-mesh that avoids the points of high symmetry.", "The remaining notes are on the crystal's structure and ground state.", "r²SCAN puts Cu's and Ag's filled d levels too high, so such a compound's gap is typically 0.6 to 1.1 eV too narrow, and can close."], "caution": "Some of these results are doubtful; see the notes after them.", "structure": {"cell": {"a": 5.587, "c": 10.934}, "sites": [["Cu", "4d", 0, 0.5, 0.25], ["Hg", "2a", 0, 0, 0], ["Sn", "2b", 0, 0, 0.5], ["S", "8i", 0.2399, 0.2399, 0.3588]], "relaxed_in": "r²SCAN", "starting_structure": "a calculated one from the Materials Project"}, "values": {"host_band_gap_eV": 0.69, "stable_charges": [1, 0], "transition_levels": [{"charges": "+1/0", "above_valence_band_eV": 0.69, "below_conduction_band_eV": 0.0, "kind": "shallow donor"}], "formation_energy_with_fermi_level_at_valence_band_top_eV": {"+1": -0.18, "0": 0.5}, "formation_energy_with_fermi_level_in_mid_gap_eV": 0.16, "growth_for_these_energies": {"favours_the_defect": "most", "chemical_potentials_from_elements_at_0_K_eV": {"Hg": 0.0, "Cu": -0.35}, "in_equilibrium_with": ["the phases into which the crystal would decompose, in its place", "elemental Hg", "solid HgS from the Materials Project", "solid SnS₂ from the Materials Project"]}}, "ground_state": {"method": "r²SCAN", "program": "our DFT code", "energy_above_hull_meV_per_atom": 6, "magnetic_order": "none"}, "notes_on_the_results": {"notes": ["Aligned by the mean electrostatic potential, HSE06's valence-band top lies 0.58 eV below r²SCAN's, and its conduction-band bottom 0.11 eV above r²SCAN's, whose gap is 0.00 eV with the supercell's settings. Since its bands meet or nearly do, r²SCAN's edges needn't be the same states as HSE06's, so whatever rests on them is rough. Spin–orbit coupling is left out, and may narrow that gap by up to a few tenths of an eV. Unless it is said below, a deep level stays put while those edges move, so its depth changes by that edge's shift.", "The level (+1/0) is shallow: no deeper state of its electron was found by a search that began in PBEsol, and a hydrogen-like model with a calculated band mass of 0.088 free-electron masses binds it by under 0.01 eV.", "At a charge of +1, it has 4 S at 2.55 Å, where Cu had 4 S at 2.31 Å.", "These energies put the crystal 6 meV per atom above its competing phases of other formulas, which is within the functional's error, so it is taken as level with them, which narrows the chemical potentials' range or fixes them.", "With the Fermi level less than 0.18 eV above the valence-band top its energy is below zero, so it would form until it had pushed the Fermi level back.", "A DX centre isn't ruled out, since the search has missed that deep state of charge −1 in other such donors. With so narrow a gap in r²SCAN the bands are far from parabolic, so the band mass is rough, and so is a shallow level's depth. Only the nearest neighbours are listed, so longer bonds may be left out."]}, "run_times": {"this_property": ["Our DFT code, r²SCAN single point (8 atoms, 75 k-points): 6 s on 4 vCPUs (AMD EPYC).", "Our DFT code, HSE06 single point with band energies, 2 runs (8 atoms, 5×5×5 k-mesh): 45 s (bands at 1 k-point) and 64 s (bands at 3 k-points) on 16 vCPUs (AMD EPYC).", "Our DFT code, HSE06 single point (8 atoms, 5×5×5 k-mesh): 38 s on 16 vCPUs (AMD EPYC).", "Our DFT code, r²SCAN single point with band energies (8 atoms, 147 k-points, bands at 4 k-points): 13 s on 4 vCPUs (Intel Xeon).", "Our DFT code, r²SCAN DFPT permittivity and Born charges with their ground state (8 atoms, 75 k-points): 9.5 min on 4 vCPUs (AMD EPYC).", "Our DFT code, r²SCAN DFPT Γ-point phonons with their ground state (8 atoms, 75 k-points): 7.8 min on 16 vCPUs (AMD EPYC).", "pydefect, finite-size charge corrections, 7 runs: 2 s each on 4 vCPUs (AMD EPYC), summing to 14 s.", "Its runs, timed or not, include those on the perfect crystal, and any on an element, but not those behind its hull of competing phases."]}}